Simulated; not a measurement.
{"formula": "MgGeO3", "space_group": "C2/c", "property": "dielectric response", "method": {"name": "r²SCAN perturbation theory, at 0 K", "program": "dft", "known_error": "In our tests against measurements, in r²SCAN, electronic permittivities of main-group and closed-shell compounds were typically 4% too high (65 crystals), and static ones under 20 were 4% off (85, mostly measured at room temperature)."}, "notes": ["The indices and the reflectance, at normal incidence, hold well below the gap and above the vibrations, and the polarisability is by Clausius and Mossotti's relation. A single permittivity is a mean over directions, and the single index and the reflectance follow from the mean electronic permittivity. The principal indices are listed lowest first, and the birefringence is their spread.", "Tensors have x along a and y in the plane of a and b, and a Born tensor is that of the atom at its site's listed position, with a row for each direction of the field. An element's sites are numbered in the structure's order.", "The listed frequencies are harmonic, at Γ and transverse, with each degenerate set given once. Stability away from Γ wasn't calculated.", "The remaining notes are on the crystal's structure and ground state.", "The gap in r²SCAN is typically 20 to 30% too narrow, by our tests."], "values": {"static_permittivity": 8.05, "electronic_permittivity": 3.17, "ionic_permittivity": 4.88, "refractive_index": 1.78, "principal_refractive_indices": [1.767, 1.77, 1.801], "birefringence": 0.034, "reflectance_below_the_gap": 0.079, "electronic_polarisability_Å3_per_formula_unit": 5.44, "static_permittivity_tensor": [[8.82, 0, -0.42], [0, 7.68, 0], [-0.42, 0, 7.64]], "electronic_permittivity_tensor": [[3.14, 0, 0.03], [0, 3.12, 0], [0.03, 0, 3.24]], "born_charges_e": [{"site": "Mg1", "mean": 2.22, "tensor": [[2.29, 0, 0.12], [0, 2.34, 0], [0.18, 0, 2.02]]}, {"site": "Mg2", "mean": 2.23, "tensor": [[2.37, 0, -0.03], [0, 2.1, 0], [0.01, 0, 2.22]]}, {"site": "Ge", "mean": 3.19, "tensor": [[2.98, 0.19, 0], [-0.25, 3.07, 0.15], [-0.04, -0.29, 3.52]]}, {"site": "O1", "mean": -1.84, "tensor": [[-2.23, -0.05, -0.19], [0.14, -1.65, 0.03], [-0.21, 0.05, -1.62]]}, {"site": "O2", "mean": -1.72, "tensor": [[-1.59, -0.29, -0.17], [-0.25, -1.85, -0.26], [-0.18, -0.1, -1.72]]}, {"site": "O3", "mean": -1.86, "tensor": [[-1.5, -0.09, 0.33], [-0.07, -1.79, -0.5], [0.33, -0.55, -2.3]]}], "infrared_active_frequencies_cm-1": [191, 203, 204, 225, 252, 275, 275, 285, 296, 332, 340, 345, 380, 394, 412, 417, 428, 469, 475, 550, 599, 689, 725, 752, 787, 852, 858], "permittivity_that_each_adds": [0.02, 0.16, 0.01, 0.3, 0.29, 0.02, 0.89, 0.0, 0.08, 0.04, 0.12, 0.04, 0.14, 0.75, 0.65, 0.13, 0.16, 0.21, 0.01, 0.22, 0.03, 0.16, 0.1, 0.24, 0.0, 0.04, 0.05], "other_optical_frequencies_cm-1": [120, 121, 172, 187, 197, 213, 217, 265, 280, 286, 294, 329, 336, 347, 359, 403, 404, 411, 440, 464, 469, 487, 574, 590, 688, 719, 785, 806, 843, 851], "highest_polar_longitudinal_frequency_cm-1": 900}, "measured": ["Measured: highest zone-centre phonon 859 cm⁻¹ (powder, micro-Raman spectroscopy).", "Measured on MgGeO3 (phase not stated): refractive index 1.755 (at 589 nm, middle principal value).", "Measured on MgGeO3 (phase not stated): refractive index 1.741 (at 589 nm, least principal value).", "Measured on MgGeO3 (phase not stated): refractive index 1.759 (at 589 nm, greatest principal value).", "Measured on MgGeO3 (Pbca): static permittivity 6.8 (polycrystal, microwave dielectric measurement)."], "structure": {"cell": {"a": 9.603, "b": 8.932, "c": 5.162, "beta": 100.84}, "sites": [["Mg", "4e", 0, 0.0925, 0.25], ["Mg", "4e", 0, 0.7304, 0.25], ["Ge", "8f", 0.1997, 0.4052, 0.29], ["O", "8f", 0.116, 0.0904, 0.6309], ["O", "8f", 0.1172, 0.2566, 0.1182], ["O", "8f", 0.1389, 0.4302, 0.5982]], "relaxed_in": "r²SCAN", "starting_structure": "a measured one from the Crystallography Open Database"}, "ground_state": {"method": "r²SCAN", "program": "dft", "energy_above_hull_meV_per_atom": 0, "magnetic_order": "none"}, "notes_on_the_results": {"notes": ["Of the 4.88 that the ions add to the mean permittivity, 0.89 comes from the vibration at 275 cm⁻¹ (kinetic energy 74% O and 19% Mg), 0.75 from that at 394 cm⁻¹ (75% O and 18% Mg) and 0.65 from that at 412 cm⁻¹ (58% O and 40% Mg). The lowest vibration that adds 0.1 or more is at 203 cm⁻¹ (35% Mg, 35% O and 30% Ge), and adds 0.16. The polar vibrations' mean frequency, weighted by what each adds and taken over inverse squares, is 334 cm⁻¹.", "The lowest optical vibration's kinetic energy is 69% Ge and 21% O, and the highest one's 84% O and 16% Ge.", "The structure's symmetry forbids piezoelectricity."]}, "run_times": {"this_property": ["r²SCAN DFPT Γ-point phonons, permittivity and Born charges with their ground state (20 atoms, 48 k-points, 96-point k-mesh for the field's response in a reduced basis): 7.3 min on 16 vCPUs (Intel Xeon)."]}}